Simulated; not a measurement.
{"formula": "BaZnSn3", "space_group": "I4mm", "property": "Mössbauer parameters", "of": {"nucleus": "119Sn"}, "method": {"name": "r²SCAN", "program": "dft", "known_error": "In our tests its isomer shifts missed 27 measured ones by 0.12 mm/s on average, and its splittings were typically a quarter off, and too large for tin(II)."}, "notes": ["The parameters are for atoms at rest. Velocities are for the γ ray of 23.87 keV. The splitting has the sign of eQVzz, for the excited level's tabulated quadrupole moment Q of −132 mb (Stone, IAEA, INDC(NDS)-0833, 2021). A site's number counts its element's sites in the structure's order.", "The isomer shift is against CaSnO₃ or SnO₂, from the density at the nucleus by a straight line that is fitted to the measured shifts of 27 sites. How well it ranks similar crystals hasn't been tested.", "Spin–orbit coupling is left out, which can move the gradients at and beside Sn. In our tests it moved some heavy elements' by next to nothing, and Bi's in Bi₂Se₃ by over half.", "Where the asymmetry is near 1, the signs and Vzz's axis say little.", "The remaining notes are on the crystal's structure and ground state.", "r²SCAN puts grey tin, the reference for Sn, about 0.1 eV per atom too far below white tin, the metal (against the real difference in Mehl et al., arXiv:2010.07168). So a metal's formation energy can be about 0.1 eV too high for each Sn atom, as our fit to measured intermetallics also finds, with a wide scatter. That changes its energy above the hull only where elemental Sn is a competing phase."], "structure": {"cell": {"a": 5.164, "c": 10.76}, "sites": [["Ba", "2a", 0, 0, 0], ["Zn", "2a", 0, 0, 0.3568], ["Sn", "2a", 0, 0, 0.6068], ["Sn", "4b", 0, 0.5, 0.2518]], "relaxed_in": "r²SCAN", "starting_structure": "a calculated one from the Alexandria database"}, "values": {"sites": {"Sn1": {"isomer_shift_mm_per_s": 2.09, "quadrupole_splitting_mm_per_s": 0.82, "Vzz_1e21_V_per_m2": -9.84, "asymmetry": 0, "Vzz_axis": "along c (towards a neighbouring Zn)"}, "Sn2": {"isomer_shift_mm_per_s": 2.43, "quadrupole_splitting_mm_per_s": 1.36, "Vzz_1e21_V_per_m2": -14.6, "asymmetry": 0.87, "Vzz_axis": "along c"}}, "mean_isomer_shift_mm_per_s": 2.32}, "ground_state": {"method": "r²SCAN", "program": "dft", "energy_above_hull_meV_per_atom": 43, "magnetic_order": "none"}, "notes_on_the_results": {"notes": ["By Löwdin's projections, Sn1's valence shell holds 1.45 s and 2.83 p electrons, of which the p orbital along the axis of Vzz holds 1.09 electrons, and the two across it 0.87 each on average; Sn2's valence shell holds 1.58 s and 2.83 p electrons, of which the p orbital along the axis of Vzz holds 1.06 electrons, and the two across it 0.89 each on average. These counts move charge from anions to cations, so they compare only between sites with like neighbours, and to about 0.03 electron. In our tests such counts followed large changes of a gradient, but not always those of about 10%. In a few test crystals an s electron was worth about +3.6 mm/s of shift, and a p electron −0.4."]}, "run_times": {"this_property": ["r²SCAN single point with electric field gradients (5 atoms, 3,200 k-points): 16 s on 16 vCPUs (AMD EPYC).", "r²SCAN single point with electric field gradients (5 atoms, 1,600 k-points): 26 s on 4 vCPUs (AMD EPYC).", "r²SCAN single point (5 atoms, 600 k-points): 18 s on 4 vCPUs (AMD EPYC).", "Together these used 7.2 vCPU-minutes."]}}